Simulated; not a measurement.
{"formula": "HfZr6Rh2", "space_group": "C2/m", "property": "Bader charges", "method": {"name": "r²SCAN, with Bader's analysis of the density", "program": "our DFT code", "known_error": "In our tests on over 100 crystals, our DFT code's and VASP's mean charges of an element differed by 0.01 e in the median, and by about 0.3 e at most, in perchlorates, where our DFT code's match a calculation with all the electrons."}, "notes": ["Sites are numbered by element in the order of the structure's list, and are given only where an element's atoms differ by 0.05 e or more.", "A Bader charge is not an oxidation state: in a salt it's usually smaller, and in an alloy it also counts how the atoms share the space.", "Our own script averages the atoms' charges, and gives any maximum of the density on a bond between two like atoms of a non-metal or metalloid to those atoms.", "Electrons between the atoms, as in an electride, count as an atom's unless the density has a maximum there.", "The values leave out spin–orbit coupling."], "values": {"mean_charges_e": {"Hf": 0.82, "Zr": 0.54, "Rh": -2.04}, "charges_of_unlike_sites_e": {"Zr1": 0.53, "Zr2": 0.62, "Zr3": 0.48}, "mean_basin_volumes_Å3": {"Hf": 18.1, "Zr": 19.1, "Rh": 25.3}}, "structure": {"cell": {"a": 10.961, "b": 3.379, "c": 10.421, "beta": 108.43}, "sites": [["Hf", "2a", 0, 0, 0], ["Zr", "4i", 0.0161, 0, 0.3269], ["Zr", "4i", 0.3172, 0, 0.119], ["Zr", "4i", 0.3256, 0, 0.4263], ["Rh", "4i", 0.3449, 0, 0.7925]], "relaxed_in": "r²SCAN", "starting_structure": "a calculated one from the Alexandria database"}, "ground_state": {"method": "r²SCAN", "program": "our DFT code", "energy_above_hull_meV_per_atom": 41, "magnetic_order": "none"}, "run_times": {"this_property": ["Our DFT code, r²SCAN single point with Bader charges (9 atoms, 480 k-points): 17 s on 16 vCPUs (AMD EPYC)."]}}